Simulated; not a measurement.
{"formula": "Cu2Al2SeS3", "space_group": "C2", "property": "Seebeck coefficient against doping and temperature", "of": {"carriers": "electrons"}, "method": {"name": "Boltzmann equation at a constant relaxation time, on r²SCAN's bands with spin–orbit coupling", "program": "The DFT code and BoltzTraP2 26.3.1"}, "notes": ["BoltzTraP2 interpolated the bands from 297 k-points that symmetry leaves distinct, and misses further points near the edges by about 1 meV.", "Each mass is that of one parabolic band with as many electrons and the same conductivity or Seebeck coefficient.", "The values without an axis are for grains of all orientations side by side. In so low a symmetry the axes are the conductivity's principal ones, which are found anew at each doping and temperature.", "While one sign of carrier conducts, the coefficient depends on how the relaxation time changes with energy, and not on its length. The second set of values has scattering in proportion to the density of states, which in doped crystals missed measurements by more, nearly always falling short, and sometimes had the wrong sign.", "Doping only moves the Fermi level in the static crystal's bands, which is crude at 10²¹ per cm³. Phonon drag and polarons are left out, and whether the crystal can be so doped or so heated isn't calculated.", "The remaining notes are on the crystal's structure and ground state.", "r²SCAN puts Cu's and Ag's filled d levels too high, so such a compound's gap is typically 0.6 to 1.1 eV too narrow, and can close."], "caution": "Some of these results are doubtful; see the notes after them.", "values": {"net_doping_per_cm3": [1e+18, 1e+19, 1e+20, 1e+21], "seebeck_coefficient_microvolt_per_K": {"300 K": [-324, -148, -72, null], "600 K": [-450, -264, -139, null], "900 K": [-546, -354, -197, -87]}, "seebeck_coefficient_with_scattering_by_density_of_states_microvolt_per_K": {"300 K": [-266, -94, -4, null], "600 K": [-356, -166, -33, null], "900 K": [-423, -230, -74, -26]}, "seebeck_coefficient_by_axis_microvolt_per_K": {"best conducting": {"300 K": [-326, -150, -70, null], "600 K": [-449, -263, -135, null], "900 K": [-543, -351, -193, -90]}, "second": {"300 K": [-326, -150, -69, null], "600 K": [-448, -262, -136, null], "900 K": [-544, -352, -195, -94]}, "third": {"300 K": [-322, -146, -79, null], "600 K": [-453, -268, -147, null], "900 K": [-553, -361, -202, -77]}}, "conductivity_over_relaxation_time_1e18_per_ohm_m_s": {"300 K": [0.1, 0.96, 7.2, null], "600 K": [0.086, 0.83, 6.9, null], "900 K": [0.074, 0.73, 6.5, 51]}, "conductivity_over_relaxation_time_by_axis_1e18_per_ohm_m_s": {"best conducting": {"300 K": [0.11, 1.0, 7.7, null], "600 K": [0.092, 0.89, 7.3, null], "900 K": [0.078, 0.77, 6.8, 51]}, "second": {"300 K": [0.1, 0.98, 7.2, null], "600 K": [0.088, 0.85, 6.9, null], "900 K": [0.074, 0.73, 6.4, 51]}, "third": {"300 K": [0.092, 0.86, 6.6, null], "600 K": [0.078, 0.76, 6.5, null], "900 K": [0.069, 0.68, 6.2, 50]}}, "fermi_level_above_the_conduction_band_bottom_eV": {"300 K": [-0.03, 0.05, 0.21, null], "600 K": [-0.13, 0.0, 0.18, null], "900 K": [-0.26, -0.08, 0.14, 0.48]}, "conductivity_mass_in_electron_masses": {"300 K": [0.28, 0.29, 0.39, null], "600 K": [0.33, 0.34, 0.41, null], "900 K": [0.38, 0.39, 0.43, 0.55]}, "seebeck_mass_in_electron_masses": {"300 K": [0.27, 0.28, 0.54, null], "600 K": [0.36, 0.38, 0.59, null], "900 K": [0.5, 0.52, 0.67, 1.0]}, "highest_power_factor_over_relaxation_time_1e10_W_per_m_K2_s": {"300 K": 5.5, "600 K": 20, "900 K": 39}, "doping_at_that_power_factor_per_cm3": {"300 K": 9e+20, "600 K": 7e+20, "900 K": 8e+20}, "seebeck_coefficient_at_that_power_factor_microvolt_per_K": {"300 K": -34, "600 K": -70, "900 K": -98}, "with_a_coefficient_of_at_least_100_microvolt_per_K": {"highest_power_factor_over_relaxation_time_1e10_W_per_m_K2_s": {"300 K": 2.3, "600 K": 18, "900 K": 39}, "doping_at_that_power_factor_per_cm3": {"300 K": 3e+19, "600 K": 3e+20, "900 K": 7e+20}, "seebeck_coefficient_at_that_power_factor_microvolt_per_K": {"300 K": -101, "600 K": -101, "900 K": -100}}, "gap_of_these_bands_eV": 2.01}, "structure": {"cell": {"a": 11.871, "b": 5.365, "c": 5.369, "beta": 116.57}, "sites": [["Cu", "4c", 0.1321, 0, 0.8676], ["Al", "4c", 0.1274, 0.5205, 0.3839], ["Se", "2a", 0, 0.2625, 0], ["S", "2b", 0, 0.7578, 0.5], ["S", "4c", 0.2501, 0.2652, 0.7413]], "relaxed_in": "r²SCAN", "starting_structure": "a calculated one from the Open Quantum Materials Database"}, "ground_state": {"method": "r²SCAN", "program": "dft", "energy_above_hull_meV_per_atom": 5, "magnetic_order": "none"}, "notes_on_the_results": {"notes": ["The bands have a gap of 2.01 eV, against a gap of 2.02 eV without spin–orbit coupling.", "Within 0.3 eV of their bottom, the conduction bands have minima at Γ (one valley), at the zone-boundary point k = (1, 0, 0) (one valley, 0.16 eV higher) and at Γ (one valley, 0.27 eV higher). Here k is in the reciprocal axes of the conventional cell. Valleys with a barrier of under 15 meV between them count as one.", "A null Seebeck coefficient at one doping is where the Fermi level would lie over 0.5 eV beyond the gap, which wasn't calculated.", "The highest power factor is sought among the dopings of 10¹⁷ to 10²¹ per cm³ that give the coefficient the carriers' own sign, and leave the Fermi level within 0.5 eV of the gap. At 300, 600 and 900 K its coefficient is under 100 μV/K in size, so the carriers' own conduction of heat would leave a poor thermoelectric."], "on_the_method": {"known_error": "In our only tests with gaps over 1 eV in r²SCAN, on three oxides and TiCoSb, whose gaps reach 2.2 eV, it fell short of all 14 measured coefficients, typically by a third."}}, "run_times": {"this_property": ["r²SCAN+SOC single point with band energies, 3 runs (8 atoms, 60 k-points): from 19 s (bands at 72 k-points) to 35 s (bands at 173 k-points) on 16 vCPUs (AMD EPYC), summing to 73 s.", "BoltzTraP2, band interpolation and Boltzmann transport (8 atoms, 18 bands, 297 irreducible k-points): 8 s on 4 vCPUs (AMD EPYC).", "BoltzTraP2, band interpolation and search for valleys (8 atoms, 18 bands, 297 irreducible k-points): 4 s on 4 vCPUs (AMD EPYC).", "Together these used 20 vCPU-minutes."]}}